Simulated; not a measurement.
{"formula": "Sc4TeSe2", "space_group": "Cmcm", "property": "optical response and colour of a metal", "method": {"name": "r²SCAN", "program": "dft", "known_error": "In our tests on 21 metals, its reflectance near 633 nm missed the measured one by 4 percentage points in the median, but by 19 to 28 in copper, TiN and AuAl₂, and in an earlier test by 38 in VN."}, "notes": ["The spectrum is that of independent particles, without local fields or spin–orbit coupling. The free electrons' damping isn't calculated, but taken as 0.1 eV. The transitions between bands are smeared by 0.1 eV, and their lifetimes, which would smooth peaks and dips, are left out.", "A reflectance is a flat surface's at normal incidence, and the colour is that of its mirror reflection in daylight. They and ε are means over polarisations. The film is free-standing and has that mean ε, and the sunlight is AM1.5G. The sphere is far smaller than the wavelength, and a value for a range is a mean over photon energy.", "The lowest plasmon is taken as the first energy at which ε₁ rises through zero with an ε₂ under 2, or under 5 if that zero is sharp. The strongest peak of energy loss can lie far higher. Over 8 eV ε₁ often grazes zero, so the plasmon can be many eV wide, and another zero could have counted. Its energy hasn't been tested against measurement."], "structure": {"cell": {"a": 3.825, "b": 12.649, "c": 12.859}, "sites": [["Sc", "4a", 0, 0, 0], ["Sc", "4c", 0, 0.4232, 0.25], ["Sc", "8f", 0, 0.2722, 0.6241], ["Te", "4c", 0, 0.0975, 0.25], ["Se", "8f", 0, 0.3627, 0.0583]], "relaxed_in": "r²SCAN", "starting_structure": "a calculated one from the Alexandria database"}, "values": {"unscreened_plasma_energy_of_free_electrons_eV": 2.22, "least_unscreened_plasma_energy_over_polarisations_eV": 2.03, "polarisation_of_plasmon_and_onset": "along a", "lowest_plasmon_eV": 17.18, "interband_onset_eV": null, "reflectance_percent": {"450 nm": 37, "550 nm": 51, "633 nm": 54, "650 nm": 54}, "permittivity_at_633_nm": {"ε1": -3.8, "ε2": 13}, "interband_ε2": {"0.5 eV": 73, "0.75 eV": 41, "1 eV": 27, "1.25 eV": 20, "1.5 eV": 18, "2 eV": 13, "3 eV": 4.9, "5 eV": 7.4}, "plasmonic_quality_−ε1/ε2_at_633_nm": 0.3, "colour_CIELAB": {"L*": 76, "a*": -2, "b*": 15, "C*": 15}, "sunlight_absorbed_by_an_opaque_piece_percent": 46, "daylight_through_a_10_nm_film_percent": 40, "width_of_hyperbolic_range_eV": 0.0, "absorption_of_a_small_sphere_in_water_um2_per_um3": {"400 to 700 nm": 30, "700 to 1350 nm": 7.5}, "mean_interband_ε2_from_800_to_2500_nm": 32}, "ground_state": {"method": "r²SCAN", "program": "dft", "energy_above_hull_meV_per_atom": 73, "magnetic_order": "none"}, "notes_on_the_results": {"notes": ["The free electrons' plasma energy is 2.22 eV (2.3 along a, 2.3 along b and 2.0 along c). The plasmon is given for light polarised along a, where the crystal conducts best. That polarisation's ε₁ first rises through zero at 0.23 eV, but with an ε₂ of 127 that is too damped to count as a plasmon. The lowest zero that is sharp, or has little loss, is the plasmon at 17.18 eV.", "Up to 8 eV, the mean ε₂ of the transitions between bands has a local peak of 8.3 at 4.8 eV. For light polarised along a, the ε₂ of the transitions between bands is already over 1 at 0.3 eV, the lowest energy that is looked at, so no onset is given. A clear window, in which it stays under 1 just above the plasmon, is looked for only where the plasmon lies under 5 eV.", "At 633 nm, depending on the polarisation, it reflects 49% along a, 56% along b and 55% along c, a contrast of 7 points.", "Between 0.5 and 5 eV, a small sphere of it in water absorbs with its most prominent peak at 2.91 eV, where its cross-section for each volume is 42 μm² per μm³ and ε is −1.3 + 5.8i for the polarisation that absorbs most. The sphere's plasmon needs ε₁ near −3.5 and a small ε₂.", "From 0.70 eV to 1.04 eV, ε₁ is negative for one polarisation and positive for another, and that is the widest of several such stretches. But to count as hyperbolic it has to be larger in size than ε₂ in both, and no such range is 0.05 eV wide. Within that stretch it comes nearest at 0.88 eV, where ε is −19 + 36i along a, −15 + 30i along b and 2.1 + 35i along c."]}, "run_times": {"this_property": ["r²SCAN single point with independent-particle optics (14 atoms, 192 k-points, 128 empty bands): 71 min on 4 vCPUs (AMD EPYC)."]}}